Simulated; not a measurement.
{"formula": "RaFe2Se4", "space_group": "I4/m", "property": "refractive index and optical absorption", "method": {"name": "r²SCAN+rVV10 by independent particles, moved to HSE06's gap, without excitons, local fields, phonons or spin–orbit coupling", "program": "dft", "known_error": "We have no test on magnets, and in our tests on 54 other crystals with direct gaps over 1.2 eV, it missed the refractive index measured below the gap by 3% on average."}, "notes": ["In a magnet one shift for all transitions is crude, and those within an ion's own shell, which colour many such crystals, are missing.", "HSE06 can open a false gap in a magnetic chalcogenide, pnictide or intermetallic compound of V, Cr, Fe, Co or Ni that is really a metal, or make a real gap far too wide: in one of our tests three times the measured one.", "The onsets share the error of HSE06's gap. In our tests on 44 magnetic insulators of 3d metals, HSE06 missed the measured gap, mostly an edge of absorption, by 0.7 eV on average, and was usually too wide.", "Coordinates of k are in the reciprocal axes of the conventional cell.", "The remaining notes are on the crystal's structure and ground state.", "Nearly all the compounds of Ra from which the hull is built are copies of like elements' compounds, so a missing competing phase is likelier than usual.", "Without a U, the gap in r²SCAN+rVV10 of a compound with moments on an open d shell can be several times too narrow.", "r²SCAN+rVV10 can choose the wrong magnetic order, or give one to a crystal that really has none."], "values": {"refractive_index_at_long_wavelengths": 2.83, "electronic_permittivity": 8.04, "refractive_index_at_589_nm": 3.58, "refractive_index_at_589_nm_by_polarisation": {"across c": 3.45, "along c": 3.82}, "birefringence_at_long_wavelengths": 0.218, "birefringence_at_589_nm": 0.371, "abbe_number": null, "onset_of_direct_absorption_at_1_per_μm_eV": 2.22, "onset_above_band_gap_eV": 0.34, "onset_of_direct_absorption_at_10_per_μm_eV": 2.26, "direct_absorption_at_589_nm_per_μm": 0, "efficiency_of_an_ideal_solar_cell_0.5_μm_thick_by_direct_absorption_percent": 14.8}, "structure": {"cell": {"a": 8.109, "c": 5.511}, "sites": [["Ra", "2a", 0, 0, 0], ["Fe", "4d", 0, 0.5, 0.25], ["Se", "8h", 0.2029, 0.383, 0]], "relaxed_in": "r²SCAN+rVV10", "starting_structure": "a calculated one, made by putting other elements into a structure from the Materials Project or the Crystallography Open Database, with its cell estimated from like compounds, by learned potentials and a fit to DFT's volumes"}, "ground_state": {"method": "r²SCAN+rVV10", "program": "dft", "energy_above_hull_meV_per_atom": 0, "magnetic_order": "antiferromagnetic"}, "notes_on_the_results": {"notes": ["Every transition is moved up by 0.91 eV, which makes the least direct gap 2.22 eV, as in HSE06. The band gap in HSE06 is 1.88 eV, and without phonons nothing is absorbed between the two.", "The transition across r²SCAN+rVV10's least direct gap, at the zone-boundary point k = (0.5, 0, 0.5), is weak: its Kane energy 2|p|²/m is 0.42 eV, as a mean over polarisations (0.32 across c and 0.62 along c). No transition at that point up to 3.0 eV higher has a mean Kane energy of 1 eV. But absorption is strong just above that gap, so the transition across the least direct gap doesn't describe the edge.", "Up to 9 eV, the mean ε₂, smoothed by 0.1 eV, has peaks of 13 at 2.9 eV and 6.1 at 7.2 eV.", "The mean index rises by 0.5373 from 656 to 486 nm, for an Abbe number of 4.8, which doesn't count, since the crystal absorbs at or near those wavelengths.", "Sunlight (AM1.5G) offers 17.6 mA/cm² above the band gap of 1.88 eV, of which a film 500 nm thick on a mirror, with no reflection at its front, absorbs 10.3 by direct transitions. With only the radiative loss of a perfect absorber with that gap, a film's efficiency would be 14.8%. With so indirect a gap a real film also absorbs with a phonon's help, as silicon does, and could be far more efficient."]}, "run_times": {"this_property": ["HSE06 single point with band energies (7 atoms, 45 k-points, bands at 5 k-points, spin-polarised): 37 s on 16 vCPUs (Intel Xeon).", "r²SCAN+rVV10 single point with independent-particle optics, 2 runs (7 atoms, 256 k-points, spin-polarised): 1.8 min (1 k-point for the optics, 27 empty bands) and 17 min (49 empty bands, k·p interpolation between the k-points) on 4 vCPUs (AMD EPYC).", "Together these used 84 vCPU-minutes."]}}